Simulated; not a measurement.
{"formula": "RbAgH2Cl4", "space_group": "I222", "property": "refractive index and optical absorption", "method": {"name": "r²SCAN+rVV10 by independent particles, moved to HSE06's gap, without excitons, local fields, phonons or spin–orbit coupling", "program": "dft", "known_error": "In our tests on 54 crystals with direct gaps over 1.2 eV, it missed the refractive index measured below the gap by 3% on average, while Abbe numbers were about a quarter too high, and absorption near the edge was often only half the measured."}, "notes": ["The onsets rest on HSE06's gap, which is too narrow in such halides, and leave out excitons, which lower a real edge and so take back part of that error. In our tests on five, that gap lay from 1.5 eV under the measured edge of absorption to 0.3 above it.", "The remaining notes are on the crystal's structure and ground state.", "r²SCAN+rVV10 puts Cu's and Ag's filled d levels too high, so such a compound's gap is typically 1 to 2 eV too narrow, and can close."], "values": {"refractive_index_at_long_wavelengths": 1.7, "electronic_permittivity": 2.9, "refractive_index_at_589_nm": 1.73, "refractive_index_at_589_nm_by_polarisation": {"along a": 1.8, "along b": 1.73, "along c": 1.66}, "birefringence_at_long_wavelengths": 0.135, "birefringence_at_589_nm": 0.143, "abbe_number": 43, "onset_of_direct_absorption_at_1_per_μm_eV": 5.37, "onset_above_band_gap_eV": 0.57, "onset_of_direct_absorption_at_10_per_μm_eV": 6.18, "direct_absorption_at_589_nm_per_μm": 0, "efficiency_of_an_ideal_solar_cell_0.5_μm_thick_by_direct_absorption_percent": 0.0}, "structure": {"cell": {"a": 5.975, "b": 7.482, "c": 8.161}, "sites": [["Rb", "2a", 0, 0, 0], ["Ag", "2c", 0, 0, 0.5], ["H", "4j", 0, 0.5, 0.184], ["Cl", "8k", 0.1941, 0.3611, 0.8093]], "relaxed_in": "r²SCAN+rVV10", "starting_structure": "a calculated one from the Alexandria database"}, "ground_state": {"method": "r²SCAN+rVV10", "program": "dft", "energy_above_hull_meV_per_atom": 32, "magnetic_order": "none"}, "notes_on_the_results": {"notes": ["Every transition is moved up by 1.11 eV, which makes the least direct gap 5.12 eV, as in HSE06. The band gap in HSE06 is 4.80 eV, and without phonons nothing is absorbed between the two.", "The transition across r²SCAN+rVV10's least direct gap, at Γ, is weak: its Kane energy 2|p|²/m is 0.52 eV, as a mean over polarisations (0.00 along a, 1.6 along b and 0.00 along c). The first transition at that point whose mean Kane energy is 1 eV or more lies 0.37 eV higher.", "Some polarisation reaches 1 per μm at 5.15 eV, and at 5.72 eV all of them do, a spread of 0.57 eV. By axis, it is first reached at 5.48 eV along a, 5.15 eV along b and 5.72 eV along c.", "Up to 12 eV, the mean ε₂, smoothed by 0.1 eV, has peaks of 2.3 at 7.9 eV, 5.1 at 9.5 eV and 3.7 at 10.7 eV."]}, "run_times": {"this_property": ["HSE06 single point with band energies (8 atoms, 45 k-points, bands at 5 k-points): 18 s on 16 vCPUs (Intel Xeon).", "r²SCAN+rVV10 single point with independent-particle optics (8 atoms, 96 k-points, 48-point k-mesh for the optics, 64 bands, k·p interpolation between the k-points): 73 s on 4 vCPUs (Intel Xeon).", "r²SCAN+rVV10 single point with independent-particle optics (8 atoms, 96 k-points, 1 k-point for the optics, 18 empty bands): 54 s on 4 vCPUs (Intel Xeon).", "Together these used 13 vCPU-minutes."]}}